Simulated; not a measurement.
{"formula": "Ba2YNbO6", "space_group": "Fm-3m", "property": "core-level shift in X-ray photoemission", "of": {"line": "Nb 3d", "reference": "niobium, in space group 229"}, "method": {"name": "r²SCAN without spin–orbit coupling, with a core electron taken out of one atom in a supercell of 40 atoms, and the valence electrons relaxed (ΔSCF). Our own script subtracts the reference crystal's result", "program": "VASP 6.6.1, with our DFT code and pydefect 0.10.1 for a charged supercell's images", "known_error": "In our tests on 16 lines of oxides with a gap, 11 shifts were 0.4 to 1.5 eV above the measured ones, by 1.1 on average, and the others, which were Ti's and those of the narrow-gap Bi₂O₂Se, were up to 0.8 below them."}, "notes": ["The hole leaves the supercell charged. The screening part includes a correction of +0.55 eV for its periodic images, with the electrons' permittivity of 4.4 that our DFT code gives in r²SCAN.", "Counted from the valence band's top, as the known error's measurements of such crystals are too, a shift tells as much of that top as of the atom's charge. Counted from the Fermi level, as most spectra are, the line would lie higher by up to that top's real distance from the conduction band. The top is r²SCAN's, whose error differs between kinds of state, so a small shift between two crystals with unlike tops may be the functional's.", "A positive shift is a higher binding energy than the reference's. The initial-state part is from the level's depth in the ground state, and the screening part is positive where the hole is screened less well than in the reference. Satellites, vibrations and surfaces are left out.", "The level's depth is from the crystal's own cell, and the screening part from two runs of the supercell with the same settings, with the hole and without. There the hole's atom is a species of its own, and the others may have softer PAW files.", "The reference was calculated at its measured structure.", "The remaining notes are on the crystal's structure and ground state.", "In a wide-gap oxide of Ti, V, Nb, Ta, Mo or W, the gap in r²SCAN is typically 0 to 15% below the measured edge of absorption, by our tests."], "values": {"binding_energy_from_the_valence_band_top_eV": 204.7, "binding_energy_shift_eV": 2.4, "initial_state_part_eV": 0.48, "screening_part_eV": 1.92, "counted_from": "the valence band's top", "reference_counted_from": "the Fermi level"}, "structure": {"cell": {"a": 8.46}, "sites": [["Ba", "8c", 0.25, 0.25, 0.25], ["Y", "4a", 0, 0, 0], ["Nb", "4b", 0.5, 0.5, 0.5], ["O", "24e", 0.2641, 0, 0]], "relaxed_in": "r²SCAN", "starting_structure": "a measured one from the Crystallography Open Database"}, "ground_state": {"method": "r²SCAN", "program": "our DFT code", "energy_above_hull_meV_per_atom": 0, "magnetic_order": "none"}, "run_times": {"this_property": ["Our DFT code, r²SCAN DFPT permittivity and Born charges with their ground state (10 atoms, 4×4×4 k-mesh, 4×4×4 k-mesh for the field's response in a reduced basis): 1.8 min on 4 vCPUs (Intel Xeon).", "pydefect, image-charge correction: 2 s on 4 vCPUs (AMD EPYC).", "Its runs, timed or not, include those on its reference."]}}